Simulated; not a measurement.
{"formula": "La2SnO5", "space_group": "Pbam", "property": "dielectric response", "method": {"name": "r²SCAN perturbation theory, at 0 K", "program": "dft", "known_error": "In our tests against measurements, in r²SCAN, electronic permittivities of main-group and closed-shell compounds were typically 4% too high (65 crystals), and static ones from 20 to 40 were 16% off (20, mostly measured at room temperature)."}, "notes": ["The indices and the reflectance, at normal incidence, hold well below the gap and above the vibrations, and the polarisability is by Clausius and Mossotti's relation. A single permittivity is a mean over directions, and the single index and the reflectance follow from the mean electronic permittivity. The principal indices are listed lowest first, and the birefringence is their spread.", "Tensors have x along a and y in the plane of a and b, and a Born tensor is that of the atom at its site's listed position, with a row for each direction of the field. An element's sites are numbered in the structure's order.", "The listed frequencies are harmonic, at Γ and transverse, with each degenerate set given once. Stability away from Γ wasn't calculated.", "The values leave out spin–orbit coupling.", "The remaining notes are on the crystal's structure and ground state.", "The gap in r²SCAN is typically 20 to 30% too narrow, by our tests."], "values": {"static_permittivity": 21.3, "electronic_permittivity": 4.76, "ionic_permittivity": 16.6, "refractive_index": 2.18, "principal_refractive_indices": [2.108, 2.205, 2.234], "birefringence": 0.125, "reflectance_below_the_gap": 0.138, "electronic_polarisability_Å3_per_formula_unit": 14.5, "static_permittivity_tensor": [[20.9, 0, 0], [0, 22.3, 0], [0, 0, 20.7]], "electronic_permittivity_tensor": [[4.44, 0, 0], [0, 4.86, 0], [0, 0, 4.99]], "born_charges_e": [{"site": "La", "mean": 4.23, "tensor": [[3.89, 0.02, 0], [0, 4.48, 0], [0, 0, 4.31]]}, {"site": "Sn", "mean": 4.1, "tensor": [[3.62, -0.36, 0], [-0.08, 3.95, 0], [0, 0, 4.74]]}, {"site": "O1", "mean": -2.85, "tensor": [[-1.66, 0.41, 0], [0.5, -3.32, 0], [0, 0, -3.59]]}, {"site": "O2", "mean": -2.32, "tensor": [[-2.25, -0.08, 0], [-0.08, -2.4, 0], [0, 0, -2.32]]}, {"site": "O3", "mean": -2.53, "tensor": [[-2.62, -0.04, 0], [-0.31, -2.4, 0], [0, 0, -2.57]]}], "infrared_active_frequencies_cm-1": [82, 100, 125, 146, 153, 168, 172, 227, 232, 269, 276, 317, 337, 346, 358, 415, 425, 437, 470, 503, 531, 594], "permittivity_that_each_adds": [0.0, 0.02, 0.28, 1.82, 2.01, 0.01, 0.31, 2.98, 0.43, 4.03, 1.66, 0.1, 1.19, 0.09, 0.92, 0.5, 0.01, 0.05, 0.01, 0.09, 0.05, 0.0], "other_optical_frequencies_cm-1": [71, 79, 95, 95, 111, 173, 194, 202, 242, 255, 286, 293, 303, 344, 359, 361, 363, 431, 438, 473, 510, 564, 565], "highest_polar_longitudinal_frequency_cm-1": 606}, "structure": {"cell": {"a": 6.606, "b": 9.72, "c": 3.393}, "sites": [["La", "4g", 0.0582, 0.3322, 0], ["Sn", "2b", 0, 0, 0.5], ["O", "2d", 0, 0.5, 0.5], ["O", "4g", 0.1692, 0.0732, 0], ["O", "4h", 0.1455, 0.8111, 0.5]], "relaxed_in": "r²SCAN", "starting_structure": "a calculated one from the Open Quantum Materials Database"}, "ground_state": {"method": "r²SCAN", "program": "dft", "energy_above_hull_meV_per_atom": 80, "magnetic_order": "none"}, "notes_on_the_results": {"notes": ["Of the 16.6 that the ions add to the mean permittivity, 4.03 comes from the vibration at 269 cm⁻¹ (kinetic energy 85% O and 10% Sn), 2.98 from that at 227 cm⁻¹ (83% O and 15% Sn) and 2.01 from that at 153 cm⁻¹ (38% La, 36% Sn and 26% O). The lowest vibration that adds 0.1 or more is at 125 cm⁻¹ (60% Sn and 35% La), and adds 0.28. The polar vibrations' mean frequency, weighted by what each adds and taken over inverse squares, is 212 cm⁻¹.", "The lowest optical vibration's kinetic energy is 94% La, and the highest one's 88% O.", "The structure's symmetry forbids piezoelectricity."]}, "run_times": {"this_property": ["r²SCAN DFPT Γ-point phonons, permittivity and Born charges with their ground state (16 atoms, 72 k-points, further k-points of its own for the field's response): 60 s on 16 vCPUs (Intel Xeon)."]}}